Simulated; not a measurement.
{"formula": "BaAgTeF", "space_group": "P4/nmm", "property": "band gap under pressure", "method": {"name": "r²SCAN+rVV10, from cells of slightly less and more volume with the shape and atoms relaxed, at 0 K", "program": "dft", "known_error": "In our tests of r²SCAN on nine mostly stiff crystals without moments, the gap's dE/d ln V was on average 1.0 eV from the measured one and its dE/dP 7 meV per GPa, though a soft crystal's error per GPa can be many times that."}, "notes": ["The slopes leave out spin–orbit coupling, which can change them.", "The remaining notes are on the crystal's structure and ground state.", "r²SCAN+rVV10 puts Cu's and Ag's filled d levels too high, so such a compound's gap is typically 0.6 to 1.1 eV too narrow, and can close.", "With spin–orbit coupling a gap in r²SCAN+rVV10 is usually too narrow, so it needn't be nearer the real one than the gap without."], "structure": {"origin_choice": 2, "cell": {"a": 4.529, "c": 9.544}, "sites": [["Ag", "2a", 0.75, 0.25, 0], ["Ba", "2c", 0.25, 0.25, 0.3538], ["Te", "2c", 0.25, 0.25, 0.8129], ["F", "2b", 0.75, 0.25, 0.5]], "relaxed_in": "r²SCAN+rVV10", "starting_structure": "a calculated one from the Materials Project"}, "values": {"gap_slope_with_pressure_meV_per_GPa": 65.0, "gap_slope_with_log_volume_eV": -3.08, "least_direct_gap_slope_with_log_volume_eV": -3.08, "hydrostatic_bulk_modulus_GPa": 47.4}, "ground_state": {"method": "r²SCAN+rVV10", "program": "dft", "energy_above_hull_meV_per_atom": 0, "band_gap_eV": 2.09, "band_gap_with_spin_orbit_eV": 1.89, "magnetic_order": "none"}, "notes_on_the_results": {"notes": ["With 2% less and more volume (steps of 0.02 in ln V), and the shape and atoms relaxed, the pressure changes by +0.99 and −0.91 GPa, which is a bulk modulus of 47.4 GPa. Each 1% of volume changes a by 0.17% and c by 0.66%.", "The r²SCAN+rVV10 gap changes by +61 meV when squeezed and by −62 meV when stretched, so dE/d ln V is −3.08 eV and dE/dP is 65.0 meV per GPa.", "The gap stays direct, so the least direct gap has nearly the same slope."]}, "run_times": {"this_property": ["r²SCAN+rVV10 relaxation in a fixed cell, 7 runs (8 atoms, 192 k-points): from 5 s (1 step) to 10 s (3 steps) on 16 vCPUs (AMD EPYC), summing to 50 s.", "r²SCAN+rVV10 single point with band energies, 3 runs (8 atoms, 75 k-points, bands at 30 k-points): 11 to 14 s each on 4 vCPUs (AMD EPYC), summing to 37 s.", "Together these used 16 vCPU-minutes."]}}